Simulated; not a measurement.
{"formula": "Bi3OTe3", "space_group": "P6_3/m", "property": "Bader charges", "method": {"name": "r²SCAN+rVV10, with Bader's analysis of the density", "program": "our DFT code", "known_error": "In our tests on over 100 crystals, our DFT code's and VASP's mean charges of an element differed by 0.01 e in the median, and by about 0.3 e at most, in perchlorates, where our DFT code's match a calculation with all the electrons."}, "notes": ["A Bader charge is not an oxidation state: in a salt it's usually smaller, and in an alloy it also counts how the atoms share the space.", "Our own script averages the atoms' charges, and gives any maximum of the density on a bond between two like atoms of a non-metal or metalloid to those atoms.", "Electrons between the atoms, as in an electride, count as an atom's unless the density has a maximum there.", "The values leave out spin–orbit coupling."], "values": {"mean_charges_e": {"Bi": 0.99, "O": -1.2, "Te": -0.59}, "mean_basin_volumes_Å3": {"Bi": 27.4, "O": 15.5, "Te": 41.9}}, "structure": {"cell": {"a": 8.992, "c": 6.479}, "sites": [["Bi", "6h", 0.1086, 0.4019, 0.25], ["O", "2c", "1/3", "2/3", 0.25], ["Te", "6h", 0.3808, 0.296, 0.25]], "relaxed_in": "r²SCAN+rVV10", "starting_structure": "a calculated one from the Alexandria database"}, "ground_state": {"method": "r²SCAN+rVV10", "program": "our DFT code", "energy_above_hull_meV_per_atom": 133, "magnetic_order": "none"}, "notes_on_the_results": {"notes": ["The remaining notes are on the crystal's structure and ground state.", "Spin–orbit coupling takes the ground state's density of states at the Fermi level from 0.17 to 0.25 per eV per atom."]}, "run_times": {"this_property": ["Our DFT code, r²SCAN+rVV10 single point with Bader charges (14 atoms, 288 k-points): 21 s on 16 vCPUs (AMD EPYC)."]}}